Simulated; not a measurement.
{"formula": "Rb3PaU2Te6", "space_group": "C2/m", "property": "electric field gradients and quadrupole couplings", "method": {"name": "r²SCAN+rVV10", "program": "dft", "known_error": "In our tests on 74 crystals, none a known magnet or with a U, 83 quadrupole couplings lay typically 10% from the measured ones, but small ones can be far off, and in four salts with nearly degenerate d orbitals Fe's Mössbauer splittings were mostly 1.6 to 3 times too large."}, "notes": ["The gradients are for atoms at rest. Vzz is the tensor's principal value of largest size. A coupling is the size of eQVzz/h, for the isotope's tabulated quadrupole moment Q (Stone, IAEA, INDC(NDS)-0833, 2021). A site's number counts its element's sites in the structure's order.", "Spin–orbit coupling is left out, which can move the gradients at and beside Pa, U and Te. In our tests it moved some heavy elements' by next to nothing, and Bi's in Bi₂Se₃ by over half.", "The gradients are those of the magnetic state, whose order, uneven filling of the orbitals or slight distortion can give a site a gradient or an asymmetry that the structure's symmetry forbids. Where it makes a site's atoms differ, the largest is given. An NQR line leaves out the hyperfine field of that order, which would split it.", "The remaining notes are on the crystal's structure and ground state.", "Few compounds of Pa have been made, so a missing competing phase is likelier than usual.", "A partly filled 5f shell has several states in r²SCAN, and a calculation can end in one that is up to 0.1 eV per atom above the lowest, with another gap and another ranking of the magnetic orders. In our tests, r²SCAN's volumes for metals with moments on uranium, plutonium or americium ran from 6% too small to 15% too large.", "The ground state's moments on protactinium and uranium are the spins alone, without the orbital moments that spin–orbit coupling brings. The real moments on protactinium and uranium, and their order, may be quite different, and in many such metals they vanish.", "DFT can miss strong correlation in the 5f bands of protactinium and uranium, so the real states at the Fermi level may be quite different.", "r²SCAN+rVV10 can give a metal moments that are too large, or that the real one lacks, and can choose the wrong order."], "caution": "Some of these results are doubtful; see the notes after them.", "values": {"sites": {"Rb1": {"Vzz_1e21_V_per_m2": -3.28, "asymmetry": 0.03, "Vzz_axis": "at 46° to its shortest bond (to Te)", "isotope": "87Rb", "quadrupole_coupling_size_MHz": 10.6, "highest_NQR_line_MHz": 5.3}, "Rb2": {"Vzz_1e21_V_per_m2": -3.26, "asymmetry": 0.03, "Vzz_axis": "at 45° to its shortest bond (to Te)", "isotope": "87Rb", "quadrupole_coupling_size_MHz": 10.5, "highest_NQR_line_MHz": 5.26}, "Pa": {"Vzz_1e21_V_per_m2": null}, "U": {"Vzz_1e21_V_per_m2": null}, "Te1": {"Vzz_1e21_V_per_m2": -0.6, "asymmetry": 0.9}, "Te2": {"Vzz_1e21_V_per_m2": 0.61, "asymmetry": 0.85}}}, "structure": {"cell": {"a": 7.804, "b": 13.615, "c": 8.961, "beta": 107.1}, "sites": [["Rb", "2a", 0, 0, 0], ["Rb", "4g", 0, 0.3319, 0], ["Pa", "2d", 0, 0.5, 0.5], ["U", "4h", 0, 0.1655, 0.5], ["Te", "4i", 0.24, 0, 0.7102], ["Te", "8j", 0.2343, 0.3346, 0.7085]], "relaxed_in": "r²SCAN+rVV10", "starting_structure": "a calculated one from the Alexandria database"}, "ground_state": {"method": "r²SCAN+rVV10", "program": "dft", "energy_above_hull_meV_per_atom": 10, "magnetic_order": "antiferromagnetic", "kind_of_order_is_decided_in_this_method": false}, "notes_on_the_results": {"notes": ["In 10²¹ V/m², Vzz comes out as −10.6 (asymmetry 0.11) at Pa and +0.86 (asymmetry 0.20) at U. That isn't given as a value, since the f shell may be partly filled, and this calculation can't be relied on for which of its orbitals are filled.", "At Te1 and Te2, a coarser mesh of k-points may change the gradient by up to a quarter, or by 0.04 × 10²¹ V/m² where it is small.", "Where the asymmetry is near 1, Vzz's sign and axis say little.", "The remaining notes are on the crystal's structure and ground state.", "The magnetic order is undecided, since the lowest states are too close to rank with confidence.", "Spin–orbit coupling takes the ground state's density of states at the Fermi level from 0.29 to 0.35 per eV per atom."]}, "run_times": {"this_property": ["r²SCAN+rVV10 single point with electric field gradients, 2 runs (24 atoms, spin-polarised): 2.4 min (120 k-points) and 6.5 min (240 k-points) on 16 vCPUs (AMD EPYC)."]}}